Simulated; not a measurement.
{"formula": "Sc2GeS", "space_group": "R-3m", "property": "band gap", "method": {"name": "HSE06, without phonons or spin–orbit coupling", "program": "dft", "known_error": "In our tests HSE06 closed several narrow gaps, of up to 0.3 eV, and an optical one of 0.75 eV. A zero can also be false where the real crystal has a lower symmetry."}, "notes": ["The calculation keeps the crystal's symmetry, so it could miss a gap that needs orbitals or charges to order, or atoms to pair."], "structure": {"cell": {"a": 3.78, "c": 18.884}, "sites": [["Sc", "6c", 0, 0, 0.2502], ["Ge", "3a", 0, 0, 0], ["S", "3b", 0, 0, 0.5]], "relaxed_in": "r²SCAN", "starting_structure": "a calculated one from the Alexandria database"}, "values": {"band_gap_eV": 0.0}, "ground_state": {"method": "r²SCAN", "program": "dft", "energy_above_hull_meV_per_atom": 24, "band_gap_eV": 0.0, "magnetic_order": "none"}, "run_times": {"this_property": ["HSE06 single point with band energies (4 atoms, 196 k-points, bands at 4 k-points): 44 s on 16 vCPUs (Intel Xeon)."]}}